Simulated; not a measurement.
{"material": "amorphous Sb₅Se₆₁S₃₄", "nominal_atomic_percent": {"S": 34.0, "Sb": 5.0, "Se": 61.0}, "how_its_cells_were_made": "A learned potential (a NEP) cooled 6 melts of about 100 atoms (starting temperature 1200 K) at 0.7 K/ps, under 0.3 GPa, and another, PET-MAD, annealed them. VASP, in r²SCAN+rVV10 without spin, then relaxed each glass's atoms and volume at 0 K. The melts were cooled under a load, which was chosen to bring six trial glasses near their measured densities. So fast a quench leaves more disorder than a real glass has, and the composition may really crystallise or unmix.", "cell": "Number 2 of 6. One cell's values scatter about the glass's.", "atoms_in_the_cell": {"S": 34, "Sb": 6, "Se": 61}, "structure": {"method": "A learned potential's quench, last relaxed in r²SCAN+rVV10 by our DFT code.", "cubic_cell_side_angstrom": 14.355, "positions_angstrom": {"S": [[10.69, 3.12, 2.96], [14.02, 4.45, 1.13], [3.28, 5.18, 9.07], [0.18, 13.0, 5.76], [13.33, 11.36, 13.46], [1.36, 8.4, 13.45], [11.24, 11.44, 7.14], [8.32, 1.83, 5.4], [5.64, 9.66, 4.29], [4.76, 13.97, 6.75], [1.93, 13.54, 4.87], [3.78, 11.46, 14.21], [11.12, 5.51, 8.87], [7.38, 6.54, 1.74], [3.87, 12.32, 9.76], [5.28, 6.04, 5.91], [11.31, 2.68, 13.93], [13.87, 5.81, 6.06], [0.81, 1.79, 3.18], [11.64, 8.6, 12.22], [9.92, 6.76, 9.9], [8.98, 9.15, 7.2], [2.4, 0.82, 12.59], [3.15, 7.55, 14.05], [5.86, 7.2, 9.33], [11.02, 9.54, 6.54], [0.61, 6.71, 9.43], [1.38, 2.23, 9.28], [12.33, 13.43, 2.83], [8.3, 0.65, 11.7], [8.89, 4.04, 11.94], [0.39, 10.5, 2.88], [8.61, 7.27, 6.77], [3.45, 2.89, 5.61]], "Sb": [[3.0, 6.04, 6.7], [3.61, 5.86, 12.26], [1.7, 3.88, 4.19], [5.45, 3.91, 4.63], [4.01, 12.23, 2.24], [9.49, 9.81, 11.9]], "Se": [[12.69, 9.91, 3.64], [6.78, 9.32, 14.11], [6.86, 5.35, 9.67], [13.8, 3.34, 9.74], [13.11, 1.51, 13.75], [10.58, 12.15, 11.32], [13.79, 0.24, 7.11], [3.95, 4.69, 2.27], [8.11, 7.03, 4.35], [6.74, 13.19, 6.26], [7.12, 13.66, 0.5], [10.97, 2.13, 7.54], [4.93, 3.81, 9.25], [0.44, 3.27, 13.84], [3.46, 12.33, 5.95], [7.14, 2.43, 12.0], [4.22, 0.5, 2.36], [8.93, 10.24, 0.04], [4.61, 14.35, 10.0], [4.94, 7.86, 11.27], [6.83, 2.66, 6.77], [7.42, 11.89, 10.19], [0.81, 10.85, 8.37], [7.76, 9.26, 3.87], [13.25, 7.86, 8.63], [10.76, 0.39, 9.18], [2.22, 1.42, 1.52], [2.69, 7.83, 3.63], [11.47, 11.52, 2.39], [11.17, 6.64, 3.88], [2.65, 9.51, 9.08], [4.54, 8.77, 2.54], [14.25, 8.0, 0.7], [8.63, 3.22, 2.12], [5.66, 11.21, 13.13], [10.01, 12.61, 5.56], [12.94, 6.13, 0.15], [6.6, 12.16, 2.31], [5.83, 5.27, 13.51], [3.56, 8.66, 7.11], [5.66, 11.04, 9.1], [1.29, 13.71, 13.75], [0.6, 0.2, 9.22], [1.62, 9.75, 4.53], [9.62, 3.9, 8.13], [5.17, 3.54, 0.61], [8.89, 0.6, 1.03], [0.5, 12.09, 12.1], [7.35, 0.12, 4.36], [13.57, 6.49, 4.01], [10.41, 6.75, 12.09], [13.5, 9.92, 9.74], [11.56, 12.72, 13.36], [9.01, 5.38, 1.08], [14.17, 3.59, 6.01], [4.57, 0.31, 12.35], [10.72, 3.02, 11.75], [14.33, 5.23, 10.97], [10.56, 4.53, 4.67], [11.23, 14.31, 4.7], [8.44, 0.26, 9.47]]}}, "density": {"method": "The volume that VASP's r²SCAN+rVV10 gave after the learned potential's quench.", "known_error": "It was about 4% under the measured density in 32 chalcogenide glasses and films.", "g_per_cm3": 3.73}, "thermal_conductivity": {"method": "Calculated by the harmonic theory of Allen and Feldman, in r²SCAN+rVV10 without spin, by our plane-wave PAW DFT code. That relaxed the cell's atoms again at its volume, to 0.003 eV/Å, and found its force constants by perturbation theory, at 300 eV and Γ. They were interpolated to 4×4×4 wavevectors. The long-ranged forces of the Born charges are left out in this cell, where the filled and empty levels at that k-point, which may be a defect's, lie within 0.5 eV, and the levels there are smeared by 0.05 eV. A mode's diffusivity sums its couplings to the others by the heat flux, and we gave that sum's delta function a Gaussian's standard deviation of 0.39 meV, which is four spacings of the lower half of the modes. The modes have Bose–Einstein statistics, and the structure is frozen at every temperature. Anharmonicity, the long free paths of sound waves, any electrons' heat and a film's interfaces are left out.", "known_error": "It usually reads low, and it failed its check on changes. For about 35 chalcogenide glasses and films at room temperature, it gave a median of about 0.75 of the measured value, and 0.6 to 1.15 for eight in ten. Most bulk selenides read about 0.7, as did Ge₂Sb₂Te₅, the best-measured film, while one laboratory's films and two Te-rich glasses mostly read high. It followed the changes among bulk Ge–Ga–Se glasses, but among like tellurides it did worse than assuming none. Other temperatures are unchecked, and many such glasses soften or crystallise below 600 K.", "at_300_k_w_per_m_k": 0.137, "along_x_y_and_z_at_300_k_w_per_m_k": [0.152, 0.143, 0.118], "by_temperature_w_per_m_k": {"100 K": 0.13, "150 K": 0.134, "200 K": 0.136, "250 K": 0.137, "300 K": 0.137, "400 K": 0.138, "500 K": 0.138, "600 K": 0.138}}, "run_times": ["r²SCAN+rVV10 relaxation, perturbation theory and Allen–Feldman sums in our DFT code (101 atoms): 1,107 s on 16 vCPUs (AMD EPYC)."]}